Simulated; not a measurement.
{"formula": "SrSe", "space_group": "Fm-3m", "property": "relaxed structure and ground state", "method": {"name": "BLYP", "program": "dft", "in_general": "The crystal is relaxed with density functional theory in a plane-wave PAW code, using BLYP, a GGA functional, with spin. DFT starts from a learned potential's guess (PET-MAD or PET-OMat) where that lies near the starting structure, and from the starting structure too where the guess goes far. A few collinear magnetic orders are tried wherever a moment survives, and the relaxation keeps the starting symmetry unless such an order lowers it. All this is at 0 K, for perfectly ordered crystals, without zero-point energy, spin–orbit coupling, a Hubbard U or long-range dispersion forces."}, "values": {"volume_Å3_per_atom": 32.64, "density_g_per_cm3": 4.24, "formation_energy_eV_per_atom": -2.178, "band_gap_eV": 2.45, "least_direct_gap_eV": 2.83, "magnetic_order": "none"}, "structure": {"cell": {"a": 6.392}, "sites": [["Sr", "4a", 0, 0, 0], ["Se", "4b", 0.5, 0.5, 0.5]], "relaxed_in": "BLYP", "starting_structure": "a measured one from the Crystallography Open Database", "before_relaxation": {"space_group": "Fm-3m", "cell": {"a": 6.23}, "sites": [["Sr", "4a", 0, 0, 0], ["Se", "4b", 0.5, 0.5, 0.5]]}}, "measured": ["Measured at an unlisted temperature: a = 6.230 Å (Wyckoff, Crystal Structures, volume 1, 1963; COD 9008729). The relaxed volume is 8.0% larger."], "notes_on_the_results": {"notes": ["Relaxed SrSe: space group Fm-3m, 2 atoms in the primitive cell, 32.64 Å³ per atom, 4.24 g/cm³", "Neighbours: Sr has 6 Se at 3.20 Å [SrSe₆ octahedron]. Se has 6 Sr at 3.20 Å.", "Formation energy: −2.178 eV per atom, from fcc Sr (space group Fm-3m) and trigonal Se (space group P3_121).", "Magnetism: no moments survive from a start with parallel spins.", "Band gap (BLYP): 2.45 eV, indirect, from Γ to X. The least direct gap is 2.83 eV, at Γ."]}, "run_times": {"this_calculation": ["BLYP single point, 2 runs (2 atoms): 1 s (8×8×8 k-mesh) and 3 s (5×5×5 k-mesh, spin-polarised) on 4 vCPUs.", "BLYP relaxation (2 atoms, 5×5×5 k-mesh, 5 steps): 6 s on 4 vCPUs (Intel Xeon).", "BLYP single point with band energies, 3 runs (2 atoms, 5×5×5 k-mesh): from 1 s (bands at 6 k-points) to 2 s (bands at 11 k-points) on 4 vCPUs (Intel Xeon), summing to 5 s.", "Together these used 60 vCPU-seconds."]}}